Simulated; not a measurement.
{"formula": "IrPtGa2", "space_group": "P4/mmm", "property": "Bader charges", "method": {"name": "r²SCAN, with Bader's analysis of the density", "program": "our DFT code", "known_error": "In our tests on over 100 crystals, our DFT code's and VASP's mean charges of an element differed by 0.01 e in the median, and by about 0.3 e at most, in perchlorates, where our DFT code's match a calculation with all the electrons."}, "notes": ["A Bader charge is not an oxidation state: in a salt it's usually smaller, and in an alloy it also counts how the atoms share the space.", "Our own script averages the atoms' charges, and gives any maximum of the density on a bond between two like atoms of a non-metal or metalloid to those atoms.", "Electrons between the atoms, as in an electride, count as an atom's unless the density has a maximum there.", "The values leave out spin–orbit coupling."], "structure": {"cell": {"a": 4.036, "c": 3.515}, "sites": [["Ir", "1a", 0, 0, 0], ["Pt", "1c", 0.5, 0.5, 0], ["Ga", "2e", 0, 0.5, 0.5]], "relaxed_in": "r²SCAN", "starting_structure": "a calculated one from the Alexandria database"}, "values": {"mean_charges_e": {"Ir": -0.79, "Pt": -0.86, "Ga": 0.83}, "mean_basin_volumes_Å3": {"Ir": 18.2, "Pt": 18.2, "Ga": 10.4}}, "ground_state": {"method": "r²SCAN", "program": "our DFT code", "energy_above_hull_meV_per_atom": 103, "magnetic_order": "none"}, "run_times": {"this_property": ["Our DFT code, r²SCAN single point with Bader charges (4 atoms, 3,718 k-points): 10 s on 4 vCPUs (AMD EPYC)."]}}